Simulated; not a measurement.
{"formula": "Rb2Tl2SnBr6", "space_group": "C2/m", "property": "refractive index and optical absorption", "method": {"name": "r²SCAN+rVV10 by independent particles, moved to HSE06's gap, without excitons, local fields, phonons or spin–orbit coupling", "program": "dft", "known_error": "In our tests on 54 crystals with direct gaps over 1.2 eV, it missed the refractive index measured below the gap by 3% on average, while Abbe numbers were about a quarter too high, and absorption near the edge was often only half the measured."}, "notes": ["If p, d or f levels of Tl form a band edge, spin–orbit coupling mixes them, which can shrink the spread between polarisations.", "The onsets share the error of HSE06's gap. In our tests on ten halides of Tl or Pb, HSE06 without spin–orbit coupling missed the measured gap by 0.3 eV on average, either way.", "In our tests on five halides of Tl or Pb, HSE06's gap with the coupling was 0.4 to 1.0 eV narrower than the measured one.", "Coordinates of k are in the reciprocal axes of the conventional cell.", "The remaining notes are on the crystal's structure and ground state.", "Without spin–orbit coupling, the gap in r²SCAN+rVV10 of a halide of Tl or Pb is typically about 10% too narrow.", "With spin–orbit coupling a gap in r²SCAN+rVV10 is usually too narrow, so it needn't be nearer the real one than the gap without."], "caution": "Some of these results are doubtful; see the notes after them.", "values": {"refractive_index_at_long_wavelengths": 2.0, "electronic_permittivity": 4.0, "refractive_index_at_589_nm": 2.11, "refractive_index_at_589_nm_by_polarisation": {"at 31° from c": 2.04, "along b": 2.14, "at 51° from a": 2.15}, "birefringence_at_long_wavelengths": 0.066, "birefringence_at_589_nm": 0.109, "abbe_number": 11, "onset_of_direct_absorption_at_1_per_μm_eV": 3.28, "onset_above_band_gap_eV": 0.08, "onset_of_direct_absorption_at_10_per_μm_eV": 3.59, "direct_absorption_at_589_nm_per_μm": 0, "efficiency_of_an_ideal_solar_cell_0.5_μm_thick_by_direct_absorption_percent": 2.3}, "structure": {"cell": {"a": 8.532, "b": 13.721, "c": 7.676, "beta": 110.33}, "sites": [["Rb", "4g", 0, 0.3422, 0], ["Tl", "4h", 0, 0.1822, 0.5], ["Sn", "2a", 0, 0, 0], ["Br", "4i", 0.2024, 0, 0.7497], ["Br", "8j", 0.2277, 0.1524, 0.2352]], "relaxed_in": "r²SCAN+rVV10", "starting_structure": "a calculated one from the Alexandria database"}, "ground_state": {"method": "r²SCAN+rVV10", "program": "dft", "energy_above_hull_meV_per_atom": 59, "magnetic_order": "none"}, "notes_on_the_results": {"notes": ["Every transition is moved up by 0.45 eV, which makes the least direct gap 3.26 eV, as in HSE06. The band gap in HSE06 is 3.20 eV, and without phonons nothing is absorbed between the two.", "The transition across r²SCAN+rVV10's least direct gap, at the zone-boundary point k = (0, 1, 0), is allowed: its Kane energy 2|p|²/m is 1.73 eV, as a mean over polarisations.", "Some polarisation reaches 1 per μm at 3.26 eV, and at 3.59 eV all of them do, a spread of 0.33 eV. The first polarisation lies at 40° from a and the last at 25° from c, 85° apart.", "Up to 10 eV, the mean ε₂, smoothed by 0.1 eV, has peaks of 4.0 at 3.9 eV, 3.0 at 4.5 eV and 6.0 at 5.9 eV.", "Spin–orbit coupling, which is left out, narrows the least direct gap by 0.24 eV, and may move the onsets by as much."]}, "run_times": {"this_property": ["HSE06 single point with band energies (11 atoms, 3×3×3 k-mesh, bands at 8 k-points): 13 s on 16 vCPUs (AMD EPYC).", "r²SCAN+rVV10 single point with independent-particle optics (11 atoms, 40 k-points, 20-point k-mesh for the optics, 121 bands, k·p interpolation between the k-points): 89 s on 4 vCPUs (Intel Xeon).", "r²SCAN+rVV10 single point with independent-particle optics (11 atoms, 40 k-points, 1 k-point for the optics, 29 empty bands): 63 s on 4 vCPUs (Intel Xeon).", "Together these used 14 vCPU-minutes."]}}